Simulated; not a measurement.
{"formula": "C12H11ClN4O2Pd", "space_group": "C2/m", "property": "Bader charges", "method": {"name": "r²SCAN+rVV10, with Bader's analysis of the density", "program": "our DFT code", "known_error": "In our tests on over 100 crystals, our DFT code's and VASP's mean charges of an element differed by 0.01 e in the median, and by about 0.3 e at most, in perchlorates, where our DFT code's match a calculation with all the electrons."}, "notes": ["Sites are numbered by element in the order of the structure's list, and are given only where an element's atoms differ by 0.05 e or more.", "A Bader charge is not an oxidation state: in a salt it's usually smaller, and in an alloy it also counts how the atoms share the space.", "Our own script averages the atoms' charges, and gives any maximum of the density on a bond between two like atoms of a non-metal or metalloid to those atoms."], "caution": "The crystal's structure or ground state is in some doubt; see the notes after the results.", "structure": {"cell": {"a": 13.979, "b": 12.274, "c": 7.871, "beta": 113.17}, "sites": [["Pd", "4i", 0.0904, 0, 0.4078], ["C", "8j", 0.013, 0.332, 0.2874], ["C", "8j", 0.0551, 0.2304, 0.3541], ["C", "8j", 0.0746, 0.1432, 0.8892], ["C", "8j", 0.0766, 0.3376, 0.8729], ["C", "8j", 0.1203, 0.2416, 0.9631], ["C", "8j", 0.1462, 0.2183, 0.5218], ["O", "8j", 0.2435, 0.4023, 0.2793], ["N", "8j", 0.0106, 0.1362, 0.2666], ["N", "8j", 0.1747, 0.1187, 0.5708], ["H", "4i", 0.2613, 0, 0.7274], ["H", "8j", 0.0513, 0.4036, 0.3649], ["H", "8j", 0.1098, 0.069, 0.9601], ["H", "8j", 0.1133, 0.4149, 0.9255], ["H", "8j", 0.1892, 0.2416, 0.0896], ["H", "8j", 0.1875, 0.2882, 0.6028], ["Cl", "4i", 0.2704, 0, 0.2783]], "relaxed_in": "r²SCAN+rVV10", "starting_structure": "a measured one from the Crystallography Open Database"}, "values": {"mean_charges_e": {"Pd": 0.83, "C": 0.26, "O": -0.67, "N": -0.91, "H": 0.16, "Cl": -0.78}, "charges_of_unlike_sites_e": {"C1": 0.0, "C2": 0.49, "C3": 0.52, "C4": -0.01, "C5": 0.01, "C6": 0.57, "N1": -1.28, "N2": -0.55, "H1": 0.64, "H2": 0.1, "H3": 0.11, "H4": 0.1, "H5": 0.11, "H6": 0.16}, "mean_basin_volumes_Å3": {"Pd": 17.5, "C": 9.8, "O": 15.6, "N": 10.9, "H": 5.5, "Cl": 36.6}}, "ground_state": {"method": "r²SCAN+rVV10", "program": "our DFT code", "energy_above_hull_meV_per_atom": 333, "magnetic_order": "none"}, "notes_on_the_results": {"notes": ["The remaining notes are on the crystal's structure and ground state.", "In our tests on crystals of molecules, so narrow a gap in r²SCAN+rVV10 was typically 25 to 40% narrower than HSE06's."]}, "run_times": {"this_property": ["Our DFT code, r²SCAN+rVV10 single point with Bader charges (62 atoms, 75 k-points): 59 s on 16 vCPUs (Intel Xeon)."]}}